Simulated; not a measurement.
{"reaction": "[Cr(C₂H₇O₇P₂)(H₂O)₅]²⁺ ⇌ [Cr(C₂H₆O₇P₂)(H₂O)₄]⁺ + H₂O + H⁺", "what": "Loss of a proton from Cr(III) with 1 × 1-hydroxyethane-1,1-diphosphonate, at a net charge of +2", "ligand": {"name": "1-hydroxyethane-1,1-diphosphonate", "as_a_neutral_molecule": "C₂H₈O₇P₂", "SMILES_without_its_movable_protons,_and_with_its_donors_numbered": "[O-:1]P([O-:2])(=[O:3])C(C)([O-:7])P([O-:4])([O-:5])=[O:6]"}, "about": "An equilibrium in water at 25 °C and infinite dilution, of the sort that decides what wet etches, cleans and polishes dissolve and keep in solution. A complex here has one central atom, and is given in its lowest form found, with whatever number of bound waters that has. Ions and ligands are crossed to fill series, so many of these species would really precipitate, polymerise or react further, or form too slowly to be seen, and none of that is considered.", "series": ["Loss of a proton from M(III) with 1 × 1-hydroxyethane-1,1-diphosphonate, at a net charge of +2", "Loss of a proton from Cr(III) with 1 × L, at a net charge of +2", "Loss of a proton from Cr(III) with n × 1-hydroxyethane-1,1-diphosphonate, at a net charge of +4 − 2n", "Loss of a proton from Cr(III) with 1 × 1-hydroxyethane-1,1-diphosphonate, at a net charge of q"], "method": {"solvent": "There are two models of the water, both inside a continuum. The fuller one gives each solute 12 explicit outer waters, beyond any that are bound to its centre. The other has no outer waters. The continuum has no hydrogen bonds, and hydrates small or highly charged ions too weakly, so without outer waters a reaction that neutralises charge is often too favourable by many powers of ten.", "structures": "The learned potential OrbMol-v2, with a cheap continuum and corrections from DFT, searched the number of bound waters, the donors, the protons' places, the shape and the conformation. The lowest forms were then relaxed in B3LYP-D4 by PySCF, in C-PCM water with SMD's radii, with def2-SVP on H to F, def2-TZVP on heavier atoms (less the main groups' f functions), and diffuse functions on N, chalcogens and halogens. They were ranked by their free energy in ωB97M-V, the main method, less 8 kJ/mol for each bound water, which is our estimate of its gain from outer waters. The lowest was given outer waters, as were any close second and any likely form with one or two more bound waters, which may last only among outer ones. The lowest of those was then taken, by that method and the potential's vibrations, or by DFT's own where those were in doubt. It's used in every method. The model with no outer waters uses the form from which that cluster was begun, which needn't be its own lowest. Except under its clusters, a species is described below as it is with no outer waters.", "outer_waters": "The learned potential searched about 250 arrangements of the outer waters on that form, and B3LYP-D4 relaxed the whole of the likeliest cluster in which the solute keeps its protons and ligands. Its vibrations are from one-sided differences of DFT's forces, less the potential's estimate of their anharmonic error. A solute X has the chemical potential of X(H₂O)₁₂, less that of (H₂O)₁₂ at a twelfth of the liquid's concentration. One minimum so stands for the liquid's many arrangements. Bound waters may come off as it relaxes, which leaves more than 12 outer ones, and those further ones are subtracted at water's own chemical potential. The solute's conformation isn't searched again among the waters, so it may keep an inner hydrogen bond that they would really open. A free ligand, or an ion with only water's ligands, usually has the mean of two or three independent searches. Any CCSD(T) value with outer waters is ωB97M-V's, plus what CCSD(T) changes in the reaction without them, in which each proton is for this counted as H₃O⁺ less H₂O. There is none if a species has another form among the waters.", "free_energies": "All methods share the terms for nuclear motion: a rigid rotor with B3LYP-D4's unscaled harmonic vibrations, from differences of its forces, with Grimme's free-rotor entropy for modes under about 100 cm⁻¹. Small imaginary wavenumbers, which waters' nearly free turns often give, count as real. The terms include the spin's multiplicity and the symmetry number, which for a complex and its clusters is that of its donors on the nearest ideal polyhedron, halved if it's chiral and its ligand isn't. A linear complex has the whole molecule's, if that is larger. Other forms, conformers and orbital degeneracy aren't counted. Solutes are at 1 mol/L, and water is the pure liquid.", "energies": "Final energies are single points by PySCF, in the def2-TZVPD basis with density fitting, in SMD's continuum of water at 25 °C, with SMD18's radii for Br and I and at least 2 Å for each metal. Elements past Kr have def2's scalar-relativistic core potentials, and there is no other relativity, no spin–orbit coupling and no counterpoise correction. The second continuum is C-PCM, with 1.2 times the van der Waals radii (1.32 Å for H, and at least 2.4 Å for metals) and no surface tensions. The values in a vacuum are on the same structures. There most ions with two or more negative charges don't bind their last electrons, which only the basis holds in. Open shells are unrestricted. Several fillings of the centre's open shell were tried where its levels lie close.", "water": "With outer waters, a water molecule's chemical potential is the step from (H₂O)₁₂ to (H₂O)₁₃, by the means of about 16 searches of each. Without them, it's that of one molecule in the continuum, at 55.34 mol/L.", "protons": "With outer waters, the proton's chemical potential is calculated, as the step from (H₂O)₁₂ to H⁺(H₂O)₁₂. Without them it isn't calculated: its hydration free energy is −1112.5 kJ/mol, which Tissandier and colleagues derived from measurements (as given by Kelly, Cramer and Truhlar, J. Phys. Chem. B 111, 408).", "properties": "Charges, spins and Wiberg's bond orders are of ωB97M-V's orbitals in SMD, in intrinsic atomic orbitals that are built on the free atoms' Hartree–Fock orbitals. The frontier levels are that calculation's too, where the lowest empty one is often a diffuse state, and the dipole is about the centre of mass.", "tests": "Of 464 species that were searched again with twice the starts, 13 came out over 14 kJ/mol lower with outer waters, which is 2.5 powers of ten in a constant, and 13 as much higher. The largest fall was 25 kJ/mol. Of 925 searches of outer waters on ions that had several, 1 ended over 25 kJ/mol above their middle one, or the lower of two. Such a stray is left out, but wouldn't be noticed in a complex with a ligand, which nearly always has only one. In 189 reactions with no outer waters, ωB97M-V/def2-QZVPPD was 2.9 kJ/mol from the main method on average (4.2% of their free energies' mean size). In 189 reactions with no outer waters, ωB97M-V by Psi4 was 0.9 kJ/mol from the main method on average (1.3% of their free energies' mean size).", "runs": "The runs below include those on rival forms, whose warnings needn't apply to the forms that are used."}, "results": [{"model": "with 12 outer waters", "equation": "[Cr(C₂H₇O₇P₂)(H₂O)₅]²⁺ ⇌ [Cr(C₂H₆O₇P₂)(H₂O)₄]⁺ + H₂O + H⁺", "known_error": "Against 183 pKa values of complexes and oxoacids that were measured, or follow from measured constants, ωB97M-V's values with 12 outer waters were 1.6 powers of ten off on average (26% of their mean size), with a mean error of −0.3. The other methods' average misses were: PBE0-D3(BJ) 2.2, r²SCAN-D4 2.6, CCSD(T) 2.1 (on 81). Between like-charged cases that differ only in the ion or the ligand, the 1548 changes were off by 55% of their measured mean size, and 90% of the 1221 of a power of ten or more had the right sign. Within one oxidation state, the 563 changes were off by 80% of their measured mean size, and 85% of the 362 of a power of ten or more had the right sign. The check of ωB97M-V, whose marks were 2 powers of ten, 50% and 85%, was missed. For the 27 with this case's charges, the mean error was −0.4, with a standard deviation of 1.6. For the 7 with this ion, the mean error was −0.6, with a standard deviation of 1.5. For the 4 with this ligand, the mean error was +0.4.", "scatter": "Independent searches of one solute's outer waters scatter by about 6 kJ/mol, which here is a standard deviation of about 1.4 in the value.", "pKa": {"ωB97M-V": -2.7, "PBE0-D3(BJ)": -2.8, "r²SCAN-D4": -2.5}, "agreement": "The 3 methods agree in sign, and span 0.3, or 11% of ωB97M-V's value. They share the structures and the model of the water, whose errors aren't in that spread."}, {"model": "with no outer waters", "equation": "[Cr(C₂H₇O₇P₂)(H₂O)₅]²⁺ ⇌ [Cr(C₂H₆O₇P₂)(H₂O)₄]⁺ + H₂O + H⁺", "known_error": "Against 184 pKa values of complexes and oxoacids that were measured, or follow from measured constants, ωB97M-V's values with no outer waters were 3.7 powers of ten off on average (61% of their mean size), with a mean error of −1.6. The other methods' average misses were: PBE0-D3(BJ) 3.7, r²SCAN-D4 3.6, LC-ωPBE-D3(BJ) 3.8, CCSD(T) 4.3 (on 98). Between like-charged cases that differ only in the ion or the ligand, the 1583 changes were off by 91% of their measured mean size, and 87% of the 1256 of a power of ten or more had the right sign. Within one oxidation state, the 564 changes were off by 118% of their measured mean size, and 85% of the 363 of a power of ten or more had the right sign. The check of ωB97M-V, whose marks were 2 powers of ten, 50% and 85%, was missed. For the 27 with this case's charges, the mean error was −3.1, with a standard deviation of 2.6. For the 7 with this ion, the mean error was −4.5, with a standard deviation of 3.0. For the 4 with this ligand, the mean error was +0.4.", "pKa": {"ωB97M-V": -10.2, "PBE0-D3(BJ)": -6.6, "r²SCAN-D4": -7.8, "LC-ωPBE-D3(BJ)": -7.8}, "agreement": "The 4 methods agree in sign, and span 3.6, or 35% of ωB97M-V's value. They share the structures and the model of the water, whose errors aren't in that spread.", "in_another_continuum": {"ωB97M-V in C-PCM": -12.6}}], "free_energy's_parts_kJ_per_mol": {"ωB97M-V energy in a vacuum": 730.6, "ωB97M-V SMD solvation": 407.7, "the protons' cited hydration": -1112.5, "B3LYP-D4 nuclear motion, with spin and symmetry": -83.8, "total with no outer waters": -58.1, "ωB97M-V change to the model with outer waters": 42.8, "total with 12 outer waters": -15.3}, "species": [{"species": "[Cr(C₂H₇O₇P₂)(H₂O)₅]²⁺", "spin": "quartet", "spins_tried": ["quartet"], "ωB97M-V_⟨S²⟩": 3.763, "coordination_number": 6, "shape": "octahedral", "opposite_each_other": ["H₂O and H₂O", "H₂O and H₂O", "H₂O and phosphoryl O of C₂H₇O₇P₂"], "bonds_to_the_centre": [{"donor": "phosphoryl O of C₂H₇O₇P₂", "B3LYP-D4_lengths_Å": [1.9], "ωB97M-V_bond_orders": [0.48]}, {"donor": "H₂O", "B3LYP-D4_lengths_Å": [1.982, 1.988, 2.017, 2.022, 2.029], "ωB97M-V_bond_orders": [0.39, 0.38, 0.34, 0.32, 0.33]}], "ωB97M-V_charges_e": {"Cr": 1.59, "C₂H₇O₇P₂": -0.46, "H₂O, on average": 0.17}, "ωB97M-V_spin_on_the_centre": 2.92, "the_ligands'_movable_protons_are_on": {"phosphoryl O": 3, "alcohol O": 1}, "most_positive_proton": {"on": "O", "ωB97M-V_charge_e": 0.452, "B3LYP-D4_bond_length_Å": 0.973}, "ωB97M-V_levels_eV": {"highest filled": -10.416, "lowest empty": -0.088}, "ωB97M-V_dipole_D": 24.41, "ωB97M-V_SMD_solvation_energy_kJ_per_mol": -937.5, "B3LYP-D4_zero_point_energy_kJ_per_mol": 649.5, "symmetry_number": 4, "searched": {"relaxations by the learned potential": 308, "constitutions ranked by DFT": 25, "forms that DFT began to relax": 9}, "other_forms": [{"form": "[Cr(C₂H₇O₇P₂)(H₂O)₄]²⁺", "spin": "quartet", "shape": "octahedral", "donors": {"phosphoryl O of C₂H₇O₇P₂": 2, "H₂O": 4}, "the_ligands'_movable_protons_are_on": {"phosphoryl O": 3, "alcohol O": 1}, "free_energy_above_it_with_no_outer_waters_kJ_per_mol": {"ωB97M-V": -12.0, "PBE0-D3(BJ)": -6.9, "r²SCAN-D4": -5.5, "LC-ωPBE-D3(BJ)": -13.0}}], "B3LYP-D4_harmonic_wavenumbers_cm⁻¹": "25 47 64 80 101 111 122 132 141 162 172 184 190 196 206 208 210 222 224 250 252 256 259 272 278 288 293 308 347 347 381 388 402 403 412 422 431 433 465 473 487 489 503 520 525 536 543 632 676 721 729 738 745 791 800 866 888 904 937 966 988 1005 1014 1078 1084 1113 1140 1158 1191 1227 1327 1389 1435 1452 1590 1593 1608 1614 1650 2960 3046 3066 3134 3162 3208 3699 3713 3715 3732 3733 3743 3753 3764 3778 3786 3788", "B3LYP-D4_atoms_Å": "Cr 0.000 0.000 0.000; O 2.210 4.748 -2.835; P 1.254 3.945 -1.867; O 0.341 5.103 -1.322; O 0.564 2.821 -2.551; C 2.234 3.390 -0.402; C 3.206 4.483 0.051; O 2.946 2.218 -0.821; P 1.032 2.998 0.958; O 0.176 1.817 0.526; O 0.272 4.250 1.249; O 1.889 2.439 2.177; H 3.761 4.136 0.936; H 2.673 5.406 0.311; H 3.923 4.699 -0.753; O 0.524 -0.581 1.859; O -0.593 0.628 -1.785; O -0.232 -1.944 -0.507; O -1.937 -0.040 0.602; O 1.865 -0.160 -0.669; H -2.090 0.110 1.552; H -0.152 1.487 -2.085; H 2.455 -0.728 -0.144; H -1.142 -2.272 -0.614; H 1.087 0.049 2.345; H 3.811 2.192 -0.377; H 2.395 3.100 2.683; H -2.542 0.558 0.129; H 2.324 0.730 -0.764; H 0.930 -1.460 1.959; H 2.656 4.212 -3.515; H 0.281 -2.281 -1.262; H -0.512 -0.010 -2.514; H 0.113 4.997 -0.355", "forms_compared_with_outer_waters": {"about": "Each is from its own search, and as DFT left it. Their free energies are by ωB97M-V and the learned potential's vibrations, and are unsure by about 10 kJ/mol. ", "forms": [{"form": "[Cr(C₂H₇O₇P₂)(H₂O)₅]²⁺", "spin": "quartet", "shape": "octahedral", "donors": {"phosphoryl O of C₂H₇O₇P₂": 1, "H₂O": 5}, "the_ligands'_movable_protons_are_on": {"phosphoryl O": 3, "alcohol O": 1}, "free_energy_kJ_per_mol": 0}, {"form": "[Cr(C₂H₇O₇P₂)(H₂O)₄]²⁺", "spin": "quartet", "shape": "octahedral", "donors": {"phosphoryl O of C₂H₇O₇P₂": 2, "H₂O": 4}, "the_ligands'_movable_protons_are_on": {"phosphoryl O": 3, "alcohol O": 1}, "free_energy_kJ_per_mol": 6}]}, "its_clusters_with_outer_waters": [{"hydrogen_bonds_given_to_the_outer_waters": 10, "hydrogen_bonds_taken_from_them": 6, "ωB97M-V_charge_on_them_e": 0.73, "B3LYP-D4_bonds_to_the_centre_Å": {"phosphoryl O of C₂H₇O₇P₂": [1.915], "H₂O": [1.991, 2.001, 2.015, 2.019, 2.025]}, "ωB97M-V_chemical_potential_less_that_with_no_outer_waters_kJ_per_mol": -99.1}], "the_first_cluster's_B3LYP-D4_atoms_Å": "Cr 0.000 0.000 0.000; O 2.571 3.887 -3.422; P 1.439 3.403 -2.458; O 0.418 4.574 -2.490; O 0.885 2.069 -2.848; C 2.204 3.363 -0.769; C 2.984 4.648 -0.487; O 3.085 2.225 -0.827; P 0.963 3.057 0.573; O 0.075 1.910 0.117; O 0.197 4.312 0.883; O 1.794 2.508 1.794; H 3.424 4.603 0.521; H 2.327 5.525 -0.540; H 3.794 4.762 -1.220; O 0.644 -0.161 1.888; O -0.686 0.253 -1.882; O -0.072 -2.001 -0.228; O -1.906 0.094 0.679; O 1.847 -0.148 -0.729; H -1.964 0.507 1.606; H -0.144 1.004 -2.277; H 2.432 -0.903 -0.456; H -0.958 -2.401 0.019; H 1.133 0.643 2.159; H 3.740 2.289 -0.111; H 2.231 3.189 2.438; H -2.437 0.692 0.092; H 2.385 0.684 -0.776; H 1.229 -0.958 2.111; H 3.243 3.162 -3.702; H 0.127 -2.252 -1.160; H -0.478 -0.544 -2.436; H -0.499 4.449 -2.002; O -2.082 1.197 3.028; H -1.964 2.180 2.934; H -1.332 0.904 3.569; O 0.425 -1.945 -2.969; H 1.166 -1.417 -3.349; H 0.092 -2.501 -3.690; O 3.360 -2.251 -0.050; H 3.184 -3.011 -0.629; H 4.322 -2.126 -0.077; O 2.861 4.213 3.356; H 2.671 4.018 4.287; H 2.348 5.038 3.142; O -2.906 1.826 -1.194; H -3.812 1.788 -1.536; H -2.364 1.301 -1.815; O 4.197 2.021 -4.138; H 3.661 1.196 -4.077; H 4.915 1.910 -3.495; O 1.359 6.260 2.426; H 0.873 5.633 1.839; H 0.692 6.606 3.038; O -2.471 -2.662 0.644; H -2.617 -1.696 0.723; H -3.127 -2.969 -0.001; O 2.180 -2.180 2.441; H 1.676 -2.988 2.622; H 2.640 -2.343 1.584; O -1.844 3.886 2.709; H -1.608 4.340 3.532; H -1.108 4.084 2.085; O 2.248 -0.026 -3.987; H 2.009 -0.045 -4.927; H 1.723 0.718 -3.607; O -1.726 4.375 -1.170; H -1.280 4.418 -0.297; H -2.154 3.486 -1.198"}, {"species": "[Cr(C₂H₆O₇P₂)(H₂O)₄]⁺", "spin": "quartet", "spins_tried": ["quartet"], "ωB97M-V_⟨S²⟩": 3.764, "coordination_number": 6, "shape": "octahedral", "opposite_each_other": ["H₂O and H₂O", "H₂O and phosphoryl O of C₂H₆O₇P₂", "H₂O and phosphoryl O of C₂H₆O₇P₂"], "bonds_to_the_centre": [{"donor": "phosphoryl O of C₂H₆O₇P₂", "B3LYP-D4_lengths_Å": [1.915, 1.926], "ωB97M-V_bond_orders": [0.49, 0.48]}, {"donor": "H₂O", "B3LYP-D4_lengths_Å": [2.015, 2.024, 2.031, 2.044], "ωB97M-V_bond_orders": [0.35, 0.33, 0.31, 0.3]}], "ωB97M-V_charges_e": {"Cr": 1.56, "C₂H₆O₇P₂": -1.28, "H₂O, on average": 0.18}, "ωB97M-V_spin_on_the_centre": 2.9, "the_ligands'_movable_protons_are_on": {"phosphoryl O": 2, "alcohol O": 1}, "most_positive_proton": {"on": "O", "ωB97M-V_charge_e": 0.449, "B3LYP-D4_bond_length_Å": 0.973}, "ωB97M-V_levels_eV": {"highest filled": -10.166, "lowest empty": 0.092}, "ωB97M-V_dipole_D": 25.75, "ωB97M-V_SMD_solvation_energy_kJ_per_mol": -499.0, "B3LYP-D4_zero_point_energy_kJ_per_mol": 553.2, "symmetry_number": 2, "searched": {"relaxations by the learned potential": 616, "constitutions ranked by DFT": 64, "forms that DFT began to relax": 7}, "other_forms": [{"form": "[Cr(C₂H₆O₇P₂)(H₂O)₅]⁺", "spin": "quartet", "shape": "octahedral", "donors": {"phosphoryl O of C₂H₆O₇P₂": 1, "H₂O": 5}, "the_ligands'_movable_protons_are_on": {"phosphoryl O": 2, "alcohol O": 1}, "free_energy_above_it_with_no_outer_waters_kJ_per_mol": {"ωB97M-V": 41.1, "PBE0-D3(BJ)": 37.2, "r²SCAN-D4": 33.4, "LC-ωPBE-D3(BJ)": 43.6}}], "B3LYP-D4_harmonic_wavenumbers_cm⁻¹": "37i 47 79 89 118 118 134 164 168 171 173 176 189 195 206 218 225 233 249 257 262 281 304 310 331 334 362 383 395 404 410 414 426 445 454 464 470 481 516 524 548 567 593 651 704 711 715 728 786 861 877 924 977 998 1008 1034 1093 1110 1117 1131 1200 1230 1313 1386 1434 1442 1578 1580 1584 1635 3044 3131 3152 3263 3396 3715 3719 3722 3733 3737 3758 3788 3796 3797", "B3LYP-D4_atoms_Å": "Cr 0.000 0.000 0.000; O 1.338 -1.374 0.174; P 2.729 -1.498 -0.466; O 3.820 -0.671 0.121; O 3.138 -3.033 -0.405; C 2.534 -1.032 -2.242; C 3.779 -1.379 -3.055; O 1.377 -1.729 -2.740; P 2.174 0.789 -2.270; O 0.966 0.981 -1.331; O 3.452 1.464 -1.590; O 1.990 1.326 -3.641; H 3.955 -2.464 -3.027; H 3.635 -1.071 -4.102; H 4.665 -0.865 -2.660; O -0.903 -1.048 -1.466; O -1.084 -1.003 1.394; O -1.526 1.356 -0.107; O 0.828 1.156 1.440; H 2.431 -3.666 -0.624; H 1.357 -1.663 -3.710; H 3.766 0.942 -0.809; H -0.192 -1.409 -2.064; H -1.426 -1.809 -1.161; H -1.684 -0.496 1.968; H -0.600 -1.624 1.965; H -2.393 1.018 -0.393; H -1.687 1.895 0.686; H 1.046 0.709 2.277; H 1.634 1.628 1.164", "its_clusters_with_outer_waters": [{"hydrogen_bonds_given_to_the_outer_waters": 10, "hydrogen_bonds_taken_from_them": 7, "ωB97M-V_charge_on_them_e": 0.52, "B3LYP-D4_bonds_to_the_centre_Å": {"phosphoryl O of C₂H₆O₇P₂": [1.933, 1.969], "H₂O": [2.002, 2.01, 2.012, 2.017]}, "ωB97M-V_chemical_potential_less_that_with_no_outer_waters_kJ_per_mol": -72.4}], "the_first_cluster's_B3LYP-D4_atoms_Å": "Cr 0.000 0.000 0.000; O 1.577 -1.166 -0.178; P 2.903 -1.038 -0.948; O 4.014 -0.347 -0.228; O 3.371 -2.498 -1.328; C 2.515 -0.180 -2.548; C 3.749 -0.120 -3.449; O 1.461 -0.951 -3.158; P 1.835 1.515 -2.209; O 0.824 1.378 -1.077; O 3.020 2.430 -1.696; O 1.272 2.104 -3.472; H 4.082 -1.139 -3.691; H 3.507 0.402 -4.386; H 4.571 0.415 -2.955; O -0.777 -0.832 -1.646; O -0.916 -1.364 1.170; O -1.664 1.124 0.097; O 0.782 0.934 1.601; H 2.680 -3.063 -1.802; H 1.236 -0.590 -4.059; H 3.162 2.379 -0.704; H -0.069 -1.051 -2.299; H -1.404 -1.605 -1.542; H -1.338 -0.988 1.990; H -0.295 -2.062 1.499; H -2.499 0.661 -0.199; H -1.866 1.561 0.978; H 0.908 0.372 2.414; H 1.664 1.349 1.403; O 0.733 0.278 -5.444; H 0.797 1.086 -4.886; H -0.214 0.160 -5.614; O -2.708 -2.602 -1.329; H -3.283 -1.846 -1.063; H -2.598 -3.134 -0.526; O 1.542 -3.723 -2.754; H 0.761 -4.002 -2.250; H 1.309 -2.842 -3.118; O 1.011 -0.687 3.728; H 1.214 -1.545 3.288; H 1.692 -0.550 4.404; O -3.469 0.786 -3.384; H -2.710 1.399 -3.213; H -3.104 0.075 -3.932; O -3.820 -0.131 -0.870; H -4.696 0.105 -0.529; H -3.788 0.200 -1.810; O 1.209 -2.806 2.002; H 1.421 -3.752 2.008; H 1.620 -2.425 1.196; O -1.501 2.519 -2.634; H -1.389 2.206 -1.717; H -0.611 2.417 -3.028; O -1.687 -0.328 3.524; H -2.272 -0.804 4.133; H -0.769 -0.452 3.861; O -2.263 2.129 2.462; H -1.633 2.798 2.771; H -2.061 1.317 2.985; O 2.927 3.325 -5.343; H 2.803 2.807 -6.152; H 2.351 2.884 -4.679; O 3.219 1.915 0.907; H 3.644 1.051 0.656; H 3.816 2.360 1.527"}], "run_times": ["a search by a learned potential (OrbMol-v2, with a cheap continuum), with single points and forces by B3LYP-D4 in C-PCM water in PySCF, 3 runs (33 to 37 atoms): 1,751 to 2,116 s each on 16 vCPUs (AMD EPYC, Intel Xeon).", "relaxation of the likeliest forms by B3LYP-D4 in C-PCM water, in PySCF, 2 runs (33 to 34 atoms): 2,171 to 2,783 s each on 16 vCPUs (AMD EPYC, Intel Xeon).", "a search by a learned potential (OrbMol-v2, with a cheap continuum), with single points by B3LYP-D4 in C-PCM water in PySCF (3 atoms): 18 s on 8 vCPUs (AMD EPYC).", "relaxation of the likeliest forms by B3LYP-D4 in C-PCM water, in PySCF (3 atoms): 17 s on 4 vCPUs (AMD EPYC).", "vibrations by B3LYP-D4 in C-PCM water, in PySCF (3 atoms): 5 s on 4 vCPUs (AMD EPYC).", "def2-TZVPD single points in PySCF, in four functionals in SMD water, and in ωB97M-V also in C-PCM and a vacuum (3 atoms): 11 s on 4 vCPUs (AMD EPYC).", "def2-TZVPD single points in PySCF, in four functionals in SMD water, and in ωB97M-V also in C-PCM and a vacuum, 7 runs (30 to 34 atoms): 1,784 to 2,454 s each on 8 vCPUs (AMD EPYC).", "vibrations by B3LYP-D4 in C-PCM water, in PySCF, 7 runs (30 to 34 atoms): 849 to 1,672 s each on 32 vCPUs (AMD EPYC, Intel Xeon).", "a search of outer waters by a learned potential (OrbMol-v2, with a cheap continuum), 3 runs (66 to 70 atoms): 969 to 1,732 s each on 32 vCPUs (AMD EPYC, Intel Xeon).", "relaxation with outer waters by B3LYP-D4 in C-PCM water, in PySCF, 3 runs (66 to 70 atoms): 2,064 to 7,107 s each on 32 vCPUs (AMD EPYC, Intel Xeon).", "def2-TZVPD single points in PySCF, in three functionals in SMD water, 3 runs (66 to 70 atoms): 1,695 to 2,364 s each on 60 vCPUs (AMD EPYC, Intel Xeon).", "vibrations with outer waters by B3LYP-D4 in C-PCM water, in PySCF, 16 runs (66 to 70 atoms): 2,755 to 5,752 s each on 32 vCPUs (AMD EPYC, Intel Xeon)."]}